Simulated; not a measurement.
{"formula": "La3SbO4Cl4", "space_group": "Pmm2", "property": "effective masses", "method": {"name": "r²SCAN without spin–orbit coupling or phonons, as the bare bands' conductivity masses, averaged over each edge's carriers at 300 K", "program": "The DFT code and BoltzTraP2 26.3.1", "known_error": "In our tests against HSE06 with spin–orbit coupling, r²SCAN's mean masses were 8% off for the electrons of 12 semiconductors and 13% off for the holes of nine, which were mostly too light."}, "notes": ["A carrier's mass is the harmonic mean over directions.", "The distance to the next band is the least at one k-point, among the states within 0.1 eV of the edge.", "Spin–orbit coupling on its heavy atoms can change the masses markedly.", "Coordinates of k are in the reciprocal axes of the conventional cell.", "The remaining notes are on the crystal's structure and ground state.", "The gap in r²SCAN is typically 20 to 30% too narrow, by our tests."], "caution": "Some of these results are doubtful; see the notes after them.", "values": {"electron_mass_mₑ": 1.4, "electron_masses_by_direction_mₑ": {"along a": 0.97, "along b": 1.2, "along c": 4.0}, "electron_density_of_states_mass_mₑ": 1.5, "effective_density_of_conduction_states_at_300_K_per_cm3": 4.8e+19, "conduction_bottom_at": "Γ", "distance_to_the_next_conduction_band_eV": 0.33, "hole_mass_mₑ": 2.5, "hole_masses_by_direction_mₑ": {"along c": 1.7, "along a": 2.1, "along b": 9.3}, "hole_density_of_states_mass_mₑ": 2.6, "effective_density_of_valence_states_at_300_K_per_cm3": 1.1e+20, "valence_top_at": "zone-boundary point k = (0, 0, 0.5)", "distance_to_the_next_valence_band_eV": 0.73}, "structure": {"cell": {"a": 4.031, "b": 8.031, "c": 7.186}, "sites": [["La", "1a", 0, 0, 0], ["La", "2h", 0.5, 0.2495, 0.367], ["Sb", "1b", 0, 0.5, 0.0484], ["O", "1c", 0.5, 0, 0.1859], ["O", "1d", 0.5, 0.5, 0.1774], ["O", "2g", 0, 0.2693, 0.1845], ["Cl", "1a", 0, 0, 0.5315], ["Cl", "1b", 0, 0.5, 0.5397], ["Cl", "2h", 0.5, 0.2281, 0.8099]], "relaxed_in": "r²SCAN", "starting_structure": "a calculated one, made by putting other elements into a structure from the Materials Project or the Crystallography Open Database and relaxing it with the learned potential PET-OMat"}, "ground_state": {"method": "r²SCAN", "program": "dft", "energy_above_hull_meV_per_atom": 0, "magnetic_order": "none"}, "notes_on_the_results": {"notes": ["HSE06 puts the conduction bottom at zone-boundary point k = (0, 0.5, 0.5), so the electrons' masses may differ from these.", "The remaining notes are on the crystal's structure and ground state.", "An estimate puts this formula's other structure higher. It rests on a stored DFT result in the DFT code's r²SCAN+D3, shifted by a fit to the scale of the DFT code's r²SCAN. Only the shift depends on a structure that a learned potential relaxed."]}, "run_times": {"this_property": ["r²SCAN single point with band energies (12 atoms, 54 k-points, bands at 52 k-points): 17 s on 4 vCPUs (AMD EPYC).", "r²SCAN single point with band energies, 4 runs (12 atoms, 54 k-points): from 7 s (bands at 146 k-points) to 97 s (bands at 320 k-points) on 16 vCPUs, summing to 2.0 min.", "BoltzTraP2, band interpolation and Boltzmann transport (12 atoms, 3 bands, 355 irreducible k-points): 4 s on 4 vCPUs (AMD EPYC).", "Together these used 34 vCPU-minutes."]}}